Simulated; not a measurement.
{"step": "COH* → CO* + H*", "face": "HfN(100)", "about": "Part of a network of reactions for the thermal atomic layer deposition of HfN on itself. The slab was cut from the crystal at rev-vdW-DF2's lattice (a = 4.529 Å), and is 6.9 Å thick, with its lowest 50% of atoms held and Hf and N outermost. In rev-vdW-DF2 it had the lowest surface energy of 6 endings with the film's own formula, of 6 low-index faces that aren't polar, each in its smallest cell. In rev-vdW-DF2's tests of this slab with Cl, CO and an adatom, a finer k-mesh than the energies' moved an energy of adsorption by up to 0.02 eV (1.1%), a wider cell (where the site was the same) by 0.01 eV (0.6%), and more held layers by 0.07 eV (3.0%), where the percentages are of those energies' mean size. Its low work function can bring the program's warning of density in the vacuum, but 7.5 Å more vacuum moved the energies of NH₃, NH₂ and Br by at most 0.001 eV (0.1% of their binding). Vibrations are taken on a rigid slab, so by the reduced mass the stretch of a bond to one of its N, other than H's, can be a quarter or more too low.", "method": "Plane-wave PAW DFT in our DFT code. rev-vdW-DF2 made the structures and vibrations, from starts that learned potentials proposed, and r²SCAN+rVV10, optB88-vdW and RPBE are single points on those structures. optB88-vdW is close kin to rev-vdW-DF2, so their agreement shows little, and RPBE has no dispersion, so it binds large fragments too weakly. A star marks what is adsorbed. Each fragment is alone in its cell on a clean face, where a film that grows is crowded and rough. Energies are electronic, with no zero-point energy unless they say so. The slab is Hf40N40, with its lowest 40 atoms held, in a cell of 1.03 nm² by 22.5 Å, with a dipole correction. Its k-mesh is 2×2 shifted for structures and 3×3 for energies, which are extrapolated from a Gaussian smearing of 0.2 eV. Each energy had a search for lower electronic states. rev-vdW-DF2's also tested for a magnet, and the other methods have spin only where it found one. Wavenumbers are with the slab held still, so by the reduced mass the stretch of a bond to one of its atoms is too low, by up to about half where that atom is much the lighter. Reactants and products are each at their lowest found, and apart, from runs that aren't among those timed here. Atoms count as bonded within 1.22 times the sum of their covalent radii plus 0.1 Å, and hollows of different stacking aren't told apart.", "search": "The learned potential PET-MAD began 18 scans and 40 guesses with the bonds half made, and refined the lowest, which it also tried at 24 other places. Another learned potential climbed from 32 copies of the lowest tops. DFT tried 2 of the lowest paths, and a lower one may exist. Moves between sites and conformers are taken to be faster than the step. One calculator jumped between all these structures, which is the likely cause of any warning on its trajectory's energy.", "known_errors": ["Against 15 barriers of small molecules on Ru, Rh, Ir and NiAl, derived from measurements (three are those of functionals that match molecular beams, one of them RPBE), the mean absolute error was 0.41 eV (46% of the mean size) in rev-vdW-DF2, 0.50 (55%) in r²SCAN+rVV10, 0.35 (39%) in optB88-vdW and 0.16 (18%) in RPBE. On average rev-vdW-DF2 put the 7 from the gas 0.56 eV (77%) too low, the 5 splittings on the surface 0.29 eV (31%) too low and the 3 recombinations 0.28 eV (22%) too high. In rev-vdW-DF2, 29 differences between them of over 0.2 eV (0.87 on average) were 58% off, and 86% had the right sign. So rev-vdW-DF2 missed our pass mark (0.2 eV and 25%, with differences under 50% off and 85% right in sign). RPBE met it. Trends between faces are barely tested. No measured case had a halogen, a precursor or a large ligand, or was on Mo or a silicide.", "A random 162 steps were searched again on PET-MAD alone, about three times as hard and from another seed. In rev-vdW-DF2 its top was over 0.1 eV lower (about 14% of a typical barrier) in 24, and that much higher in 11. Only 10 of the lower ones were converged saddles that lead to the products, and those were at most 0.5 eV lower.", "As a test of the program alone, VASP made r²SCAN+rVV10 single points on the same structures for 1099 steps of smaller fragments without spin. Its barriers differed from our DFT code's by a mean 0.004 eV (0.6% of their mean size), and by at most 0.03."], "outcome": "The top is a saddle that was converged on DFT's forces, with a negative curvature along its mode. DFT relaxations from its two sides gave the structures before and after it. Those could stop at 0.05 eV/Å, so either may be a shelf and no true minimum.", "top_above_the_reactants_eV": {"rev-vdW-DF2": 0.82, "r²SCAN+rVV10": 0.88, "optB88-vdW": 0.84, "RPBE": 0.88, "range": "0.06 eV, 7% of their mean size (0.06 eV without RPBE)"}, "reaction_energy_eV": {"rev-vdW-DF2": -1.41, "r²SCAN+rVV10": -1.46, "optB88-vdW": -1.6, "RPBE": -1.86, "range": "0.45 eV, 28% of their mean size (0.19 eV without RPBE)", "signs": "agree"}, "rates": {"about": "By transition-state theory, at kT/h over the highest in free energy of the top and the two sides, with no tunnelling, diffusion or count of equivalent paths. Where two fragments meet, a constant is per site, and is to be multiplied by both coverages. The adsorbate's atoms vibrate harmonically on a rigid slab, with imaginary modes and those under 50 cm⁻¹ raised to that, which understates the entropy of what is loosely bound.", "°C": [200, 300, 400], "forward": {"rev-vdW-DF2_zero_point_change_to_the_top_eV": -0.16, "rev-vdW-DF2_prefactor_over_the_top_at_300_°C_per_s": "3.4e+12", "log10_rate_constant_per_s": {"rev-vdW-DF2": [5.4, 6.7, 7.6], "r²SCAN+rVV10": [4.8, 6.2, 7.2], "optB88-vdW": [5.3, 6.6, 7.5], "RPBE": [4.8, 6.2, 7.1], "range": [0.6, 0.5, 0.5], "range_without_RPBE": [0.6, 0.5, 0.4]}}, "backward": {"rev-vdW-DF2_zero_point_change_to_the_top_eV": -0.02, "rev-vdW-DF2_prefactor_over_the_top_at_300_°C_per_s": "2.3e+11", "log10_rate_constant_per_s": {"rev-vdW-DF2": [-12.1, -8.1, -5.2], "r²SCAN+rVV10": [-13.3, -9.0, -6.0], "optB88-vdW": [-14.3, -9.9, -6.8], "RPBE": [-17.6, -12.6, -9.0], "range": [5.5, 4.5, 3.8], "range_without_RPBE": [2.2, 1.8, 1.6]}}}, "in_rev-vdW-DF2": {"apart": {"COH*": "C to 2 Hf and 1 N; O to 1 Hf", "CO*": "C to 1 Hf", "H*": "H to 1 Hf"}, "along_the_path": {"before": {"eV_against_the_top_on_the_structures_mesh": -0.7, "parting_O2–H3_Å": 0.98, "bonded": "C to 2 Hf and 1 N; O to 1 Hf"}, "top": {"eV_against_the_top_on_the_structures_mesh": 0.0, "parting_O2–H3_Å": 1.29, "bonded": "C to 2 Hf and 1 N; O to 1 Hf; H to 1 Hf"}, "after": {"eV_against_the_top_on_the_structures_mesh": -2.19, "parting_O2–H3_Å": 3.5, "bonded": "C to 2 Hf; O to 1 Hf; H to 1 Hf"}}, "at_the_top": {"bonds_to_the_slab_Å": {"C1–N(s)": [1.47], "C1–Hf(s)": [2.16, 2.35], "O2–Hf(s)": [2.31], "H3–Hf(s)": [2.23]}, "own_bonds_Å": {"C1–O2": 1.37}, "bader_charge_e": -0.88, "bader_charges_e": {"C1": 0.17, "O2": -1.04, "H3": -0.0}, "work_function_eV": {"clean": 2.87, "with_it": 3.48}, "d_band_centre_of_the_bonded_atoms_when_clean_eV": 1.44, "largest_move_of_a_slab_atom_Å": 0.18, "wavenumbers_cm-1": "1456i 213 279 359 484 644 809 1030 1151", "structure_Å": "C1 0.00 0.00 1.16; O2 -0.33 1.07 1.95; H3 0.66 1.89 1.84; Hf(s) -0.56 -1.71 -0.05; Hf(s) -1.53 1.36 -0.01; N(s) 0.60 0.47 -0.10; Hf(s) 1.61 2.53 -0.07"}}, "run_times": ["a search for a fragment's poses with the learned potential PET-MAD (83 atoms): 223 s on 16 vCPUs (Intel Xeon).", "a search for a step's saddles with the learned potential PET-MAD (83 atoms): 815 s on 16 vCPUs (Intel Xeon).", "rev-vdW-DF2 search for a saddle and its ends in our DFT code, with the learned potential PET-MAD choosing the steps (83 atoms): 1,595 s on 16 vCPUs (Intel Xeon).", "rev-vdW-DF2 relaxation of a slab in our DFT code (80 atoms): 41 s on 16 vCPUs (AMD EPYC).", "rev-vdW-DF2 single point on a slab in our DFT code, with a search for lower electronic states, 3 runs (80 to 83 atoms): 29 to 457 s each on 16 vCPUs (AMD EPYC).", "r²SCAN+rVV10 single point on a slab in our DFT code, with a search for lower electronic states, 2 runs (80 to 83 atoms): 399 to 509 s each on 16 vCPUs (Intel Xeon).", "optB88-vdW single point on a slab in our DFT code, with a search for lower electronic states, 2 runs (80 to 83 atoms): 97 to 164 s each on 16 vCPUs (Intel Xeon).", "RPBE single point on a slab in our DFT code, with a search for lower electronic states, 2 runs (80 to 83 atoms): 51 to 80 s each on 16 vCPUs (AMD EPYC, Intel Xeon).", "searches for saddles and their ends with a learned potential, and not DFT (83 atoms): 16 s on one shared H100.", "rev-vdW-DF2 force constants of an adsorbate by finite differences in our DFT code (83 atoms): 578 s on 16 vCPUs (Intel Xeon)."]}